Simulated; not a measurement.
{"formula": "ZnTe", "space_group": "F-43m", "property": "point defect", "of": {"defect": "La on Zn's site"}, "method": {"name": "DD-RSH-CAM supercell at one k-point, with the atoms relaxed from where r²SCAN+rVV10 left them after a search in PBEsol, and corrected for its size, with r²SCAN+rVV10's changes of energy in a larger supercell of 128 atoms", "program": "VASP 6.6.1, with our DFT code for the band gap and the permittivities, and pydefect 0.10.1 for the correction", "known_error": "Seventeen donors' levels were 0.19 eV from measured ones on average, but the six deeper than 0.1 eV were 0.4 off and the worst 1.7; those tests had no larger supercell and no relaxation in the hybrid. This method failed a later check on impurities of many sorts, though it would have passed without the cases in Ge. It missed 6 of 24 measured levels, and we allowed at most a fifth. With each missed one put at a band edge, it was off by 19% of the gap on average, and a guess of mid-gap by 28%. That leaves out 82 more, which it hadn't settled or hadn't been run for. Of the 17 in hosts other than Ge it missed 3, and was off by 14%, against that guess's 25%."}, "notes": ["Charges from +1 to −3 were calculated, in a supercell of 54 atoms whose images lie 12.9 Å apart. There, at one mean-value k-point, away from Γ, VASP relaxed 20 defect structures with PBEsol, and then, with r²SCAN+rVV10, the best at each charge that the defect held. A relaxation stops, often at its first step in the second functional, once it is predicted to gain under 4 meV more in the first or 8 meV in the second, and that gain is counted. One that runs out of steps may have up to 50 meV left. The size correction (after Kumagai and Oba) uses a static permittivity of 10.3.", "The remaining notes are on the crystal's structure and ground state.", "The gap in r²SCAN+rVV10 is typically 20 to 30% too narrow, by our tests.", "With spin–orbit coupling a gap in r²SCAN+rVV10 is usually too narrow, so it needn't be nearer the real one than the gap without."], "caution": "Some of these results are doubtful; see the notes after them.", "structure": {"cell": {"a": 6.082}, "sites": [["Zn", "4a", 0, 0, 0], ["Te", "4c", 0.25, 0.25, 0.25]], "relaxed_in": "r²SCAN+rVV10", "starting_structure": "a measured one from the Crystallography Open Database"}, "values": {"host_band_gap_eV": 2.8, "stable_charges": null, "transition_levels": [{"charges": "+1/0", "above_valence_band_eV": null, "below_conduction_band_eV": null}, {"charges": "0/-1", "above_valence_band_eV": null, "below_conduction_band_eV": null}]}, "ground_state": {"method": "r²SCAN+rVV10", "program": "our DFT code", "energy_above_hull_meV_per_atom": 0, "magnetic_order": "none"}, "notes_on_the_results": {"notes": ["VASP then relaxed the perfect cell and six of the defect's structures in DD-RSH-CAM, on the same lattice but without dispersion forces. The perfect cell's atoms hardly moved. The valence-band top is the perfect cell's highest level, moved by r²SCAN's step from its k-point to the true top, and the gap of 2.8 eV is DD-RSH-CAM's by our DFT code. These values leave out spin–orbit coupling, which narrows the ground state's gap by 0.28 eV. DD-RSH-CAM's share of exact exchange falls from 100% at short range to 13% at long range, which is the inverse of the crystal's electronic permittivity, and is half way between at 0.4 Å.", "The study in r²SCAN has these doubts. At a charge of 0 the electron settles on La, whose empty 4f levels r²SCAN puts too low, so that charge's energy and levels aren't settled. Whether a charge more negative than 0 is stable isn't known, since that turns on an energy that this method can't give. The hybrid started only from its structures, so a level beside a charge of 0 isn't settled here either.", "With r²SCAN+rVV10, VASP also relaxed the states that are stable or nearly so in a larger supercell, of 128 atoms whose images lie 17.2 Å apart, and corrected them likewise. That changed their energies by +0.09 eV at +1, +0.09 eV at 0 and −0.03 eV at −1. DD-RSH-CAM wasn't run in that cell, and its energies at those charges are given the same changes.", "As the Fermi level rises through the gap, the defect's charge seems to go from +1 to 0, then −1. (+1/0) isn't settled, and came out 2.38 eV above the valence-band top and 0.43 eV below the conduction-band bottom. (0/−1) isn't settled, and came out 2.55 eV above the valence-band top and 0.26 eV below the conduction-band bottom.", "Counting from the valence-band top, the study from r²SCAN+rVV10's energies, in HSE06's gap of 2.3 eV, has (+1/0) at 1.96 eV; (0/−1) unsettled at 2.25 eV. That puts (+1/0) 0.36 eV below HSE06's conduction-band bottom. That study's energy at a charge of 0 isn't plain r²SCAN's, whose self-interaction tends to spread a carrier. The trapped electron's energy is taken from its orbital, as calculated in the same structure without that carrier. Not all of that study's levels are settled.", "At a charge of +1, it has 4 Te at 2.97 to 3.47 Å and 3 Zn at 3.43 to 3.47 Å, where Zn had 4 Te at 2.63 Å, and lies 1.5 Å off the site. At a charge of 0, with one unpaired electron and 48% of the atoms' spin on one La, it has 3 Zn at 3.00 to 3.29 Å and 6 Te at 3.01 to 3.45 Å, where Zn had 4 Te at 2.63 Å (of which 1 Te is now 3.95 Å away), and lies 2.0 Å off the site. At a charge of −1, it has 3 Zn at 2.95 to 3.59 Å and 4 Te at 2.99 to 3.38 Å, where Zn had 4 Te at 2.63 Å, and lies 1.2 Å off the site, and one Zn atom has moved 1.9 Å towards the defect's site.", "At a charge of −3 it can rearrange, but the best such structure that was found misses being stable by 0.68 eV where it comes nearest: it has 3 Zn at 2.92 to 3.49 Å and 4 Te at 2.94 to 3.33 Å, where Zn had 4 Te at 2.63 Å, and lies 1.1 Å off the site, and 2 Zn atoms have moved 1.6 Å towards the defect's site.", "The defect's own relaxation in DD-RSH-CAM gained 0.04 eV at +1, 0.07 eV at 0, 0.06 eV at −1, 0.07 eV at −2 and 0.06 eV at −3. With self-interaction taken out, the study in r²SCAN traps an electron 0.36 eV from the conduction-band bottom, at a charge of 0. Methods can differ by half an eV or more on such a carrier, even on one structure.", "The following capture's numbers are only for information, and aren't settled, since its level isn't. At a charge of 0 the defect can capture a hole from the valence-band top, which frees 2.38 eV. The atoms then move, by 7.3 amu^½ Å in mass-weighted distance, and give 0.42 eV to phonons, so the emission peaks at 1.96 eV. Of that relaxation, 0.04 eV is the correction for the cell's size, mostly for the ions' polarisation beyond it. The motion and its forces are only those within the cell. By the forces that set off that motion, the phonons' mean energy is 14 meV, and so the Huang–Rhys factor is 29. That makes the band 0.18 eV wide at half its height in the cold, and 0.35 eV at 300 K. The two states' parabolas cross 2.3 eV up, which is the classical barrier to capture without light. Any error in DD-RSH-CAM's gap passes into these energies.", "At a charge of −3 at least one starting structure didn't settle, or rearranged the whole cell, and is left out. Where La has a partly filled d or f shell, its levels are less sure, since its starting structures and spins come from semilocal functionals, and a hybrid too can misplace such a shell.", "At a charge of 0 it has moved so far that it is really an interstitial beside a vacancy. Only the nearest neighbours are listed, so longer bonds may be left out.", "This defect has settled charges or levels only in r²SCAN+rVV10, so no other functional confirms them.", "Across a series of dopants on Zn's site in this crystal, r²SCAN+rVV10 and HSE06 agree on the trend of the levels that both give as values. Among 5 dopants, 13 pairs of those levels have the same charges and lie at least 5% of the gap apart in some functional, and both put 13 of these pairs in the same order. That leaves out any level that one of them doesn't settle, on which they may agree less. On whether a dopant can turn positive, negative, both or neither anywhere in the gap, they agree for 4 of the 5 whose stable charges both give. DD-RSH-CAM has too few of those levels to be compared."]}, "run_times": {"this_property": ["Our DFT code, r²SCAN DFPT permittivity and Born charges with their ground state (2 atoms, 7×7×7 k-mesh, further k-points of its own for the field's response): 11 s on 4 vCPUs (AMD EPYC).", "Our DFT code, RPA@r²SCAN dielectric matrix at one q-point with its ground state (2 atoms, 2×2×2 k-mesh, 505 empty bands, 150 eV screening cutoff): 3 s on 4 vCPUs (AMD EPYC).", "Our DFT code, DD-RSH-CAM single point (2 atoms, 6×6×6 k-mesh): 6 s on 16 vCPUs (AMD EPYC).", "Our DFT code, DD-RSH-CAM's screened stand-in single point with band energies (2 atoms, 6×6×6 k-mesh, bands at 3 k-points): 15 s on 16 vCPUs (AMD EPYC).", "Our DFT code, r²SCAN single point, 2 runs (2 atoms): 4 s (6×6×6 k-mesh) and 5 s (9×9×9 k-mesh) on 4 vCPUs (AMD EPYC).", "Our DFT code, r²SCAN single point with band energies, 3 runs (2 atoms): from 3 s (6×6×6 k-mesh, bands at 9 k-points) to 4 s (6×6×6 k-mesh, bands at 45 k-points) on 4 vCPUs (AMD EPYC), summing to 10 s.", "Our DFT code, HSE06 single point with band energies (2 atoms, 6×6×6 k-mesh, bands at 3 k-points): 14 s on 16 vCPUs (AMD EPYC).", "Our DFT code, r²SCAN DFPT Γ-point phonons, permittivity and Born charges with their ground state (2 atoms, 7×7×7 k-mesh, further k-points of its own for the field's response): 13 s on 4 vCPUs (AMD EPYC).", "pydefect, finite-size charge corrections, 34 runs: 1 to 4 s each on 4 vCPUs, summing to 74 s.", "Its runs, timed or not, include those on the perfect crystal, and the semilocal search for the defect's structures."]}}